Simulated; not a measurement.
{"material": "amorphous Ti₀.₇Hf₀.₃O₂ on InP", "family": "amorphous insulators on silicon, germanium and other cubic channels", "design": {"channel": "InP", "host": "Ti", "guest": "Hf", "share": 0.3, "nitrogen": 0}, "what": "one periodic stack of amorphous Ti₀.₇Hf₀.₃O₂ and InP(001), with two interfaces", "formula": "Hf14In48Ti33O106P40", "method": "A stack is periodic, with two abrupt interfaces on InP(001), and has no native oxide, interlayer, hydrogen or fixed charge. Both of the channel's faces end in In. The insulator has just enough extra anions to take the electrons of the faces' cut bonds. The insulator was melted and quenched between the faces by the learned potential PET-MAD, with every mass set to 25 u, under restraints that keep the channel whole, its back bonds free of anions, the anions apart and the film unpolarised. Then r²SCAN relaxed it for up to about eight steps at one k-point, with the channel's inner planes held, and lined up the two sides by the potentials at their atoms. The insulator's edges are medians over 6 cells of the glass alone, which PET-MAD quenched and r²SCAN relaxed. They are from PBE0 with 1/ε∞ of exact exchange, in one snapshot of PET-MAD's zero-point and 300 K vibrations. The channel's edges are HSE06's at r²SCAN's lattice, with the valence edge raised as spin–orbit coupling raises r²SCAN's. The code is our DFT code, but for the channel's lattice and spin–orbit shift and the glass's ε∞, which are VASP's.", "check_against_measurements": {"summary": "This method failed its check, against internal photoemission from one group on 12 channels and photoemission from seven groups on silicon. Between channels, a change in the insulator's conduction edge over the channel's valence edge was 0.68 eV off (root mean square), where 0.5 was allowed and predicting no change gives 0.70. A change of insulator was 0.69 eV off for electrons, against 0.64, and 0.87 for holes, against 0.92. Without silica, both were about twice as far off as predicting no change. Against internal photoemission, the conduction edges of insulators other than silica lay 0.5 eV too low on silicon, on average, and 0.5 eV too high on germanium. Barriers for holes were 0.7 eV too high on average, and Al₂O₃'s and HfO₂'s on silicon 0.9 to 2.3 eV too high. Nine of the alloy channels weren't compared, SiGe among them. The channel's gap, which the barrier for electrons subtracts, is unchecked, as are the density, the permittivity and the bonds.", "properties": {}}, "caveats": ["The potential feels no long-range field, and it sets where the ions near the interface end up, and so the interface's dipole. Melting eight pairs again in r²SCAN moved their mean barriers by up to 0.7 eV, and the standard errors leave that out.", "A stack has a gap if r²SCAN gives it over 0.3 eV at its one k-point. The others are averaged in, and the mean is unsound if they are the majority.", "By our own rule, a cell is partly crystallised if its cations' strongest Bragg peak is over half a perfect crystal's. Glassy ones have 0.15 to 0.4 of it, and some lie between.", "The hybrid's gaps of these glasses can miss those of real films by about 2 eV either way. Silica's is 9.9 eV against a measured 8.9 (Afanas'ev and Stesmans, 2000)."], "this_stack": {"electron_barrier_ev": 1.427, "hole_barrier_ev": 2.16, "r2scan_gap_at_one_k_point_ev": 1.578}, "mean_of_all_stacks": {"electron_barrier_ev": 1.465, "hole_barrier_ev": 2.123, "percent_with_a_gap": 100.0}, "partly_crystallised": false, "strongest_bragg_peak_of_the_cations": 0.261, "mean_atom_of_the_channel_faces": {"bonds_to_insulator_anions": 2.562, "bonds_to_insulator_cations": 0.25, "bonds_along_the_face": 0.0, "share_with_under_four_bonds": 0.0}, "largest_force_left_ev_angstrom": 0.051, "quench_ps": 13.8, "structure_from_learned_potential": {"lattice_angstrom": [[11.81, 0.0, 0.0], [0.0, 11.81, 0.0], [0.0, 0.0, 31.139]], "sites_fractional": [["In", 0.9835, 0.9821, 0.4665], ["In", 0.2046, 0.2224, 0.4849], ["In", 0.9785, 0.4815, 0.478], ["In", 0.2421, 0.7692, 0.4752], ["In", 0.4907, 0.023, 0.4837], ["In", 0.7683, 0.247, 0.4728], ["In", 0.5027, 0.5061, 0.4703], ["In", 0.7289, 0.7551, 0.4834], ["P", 0.1192, 0.3692, 0.4315], ["P", 0.3636, 0.1345, 0.4315], ["P", 0.1191, 0.8677, 0.4213], ["P", 0.3655, 0.6269, 0.4285], ["P", 0.6313, 0.3703, 0.4281], ["P", 0.8764, 0.1218, 0.4211], ["P", 0.6175, 0.8858, 0.4323], ["P", 0.8628, 0.625, 0.4341], ["In", 0.0032, 0.2513, 0.3783], ["In", 0.2537, 0.0026, 0.3805], ["In", 0.9897, 0.7387, 0.3798], ["In", 0.2472, 0.4958, 0.3815], ["In", 0.4967, 0.2479, 0.3817], ["In", 0.7435, 0.9944, 0.3794], ["In", 0.4991, 0.7528, 0.3824], ["In", 0.7499, 0.4998, 0.3804], ["P", 0.125, 0.125, 0.3319], ["P", 0.375, 0.375, 0.3319], ["P", 0.125, 0.625, 0.3319], ["P", 0.375, 0.875, 0.3319], ["P", 0.625, 0.125, 0.3319], ["P", 0.875, 0.375, 0.3319], ["P", 0.625, 0.625, 0.3319], ["P", 0.875, 0.875, 0.3319], ["In", 0.0, 0.0, 0.2844], ["In", 0.25, 0.25, 0.2844], ["In", 0.0, 0.5, 0.2844], ["In", 0.25, 0.75, 0.2844], ["In", 0.5, 0.0, 0.2844], ["In", 0.75, 0.25, 0.2844], ["In", 0.5, 0.5, 0.2844], ["In", 0.75, 0.75, 0.2844], ["P", 0.125, 0.375, 0.237], ["P", 0.375, 0.125, 0.237], ["P", 0.125, 0.875, 0.237], ["P", 0.375, 0.625, 0.237], ["P", 0.625, 0.375, 0.237], ["P", 0.875, 0.125, 0.237], ["P", 0.625, 0.875, 0.237], ["P", 0.875, 0.625, 0.237], ["In", 0.0, 0.25, 0.1896], ["In", 0.25, 0.0, 0.1896], ["In", 0.0, 0.75, 0.1896], ["In", 0.25, 0.5, 0.1896], ["In", 0.5, 0.25, 0.1896], ["In", 0.75, 0.0, 0.1896], ["In", 0.5, 0.75, 0.1896], ["In", 0.75, 0.5, 0.1896], ["P", 0.125, 0.125, 0.1422], ["P", 0.375, 0.375, 0.1422], ["P", 0.125, 0.625, 0.1422], ["P", 0.375, 0.875, 0.1422], ["P", 0.625, 0.125, 0.1422], ["P", 0.875, 0.375, 0.1422], ["P", 0.625, 0.625, 0.1422], ["P", 0.875, 0.875, 0.1422], ["In", 0.9966, 0.0046, 0.0898], ["In", 0.2433, 0.2564, 0.093], ["In", 0.9929, 0.5073, 0.0949], ["In", 0.2474, 0.7518, 0.0942], ["In", 0.4963, 0.0047, 0.0953], ["In", 0.7487, 0.2521, 0.0925], ["In", 0.4999, 0.4977, 0.0942], ["In", 0.7578, 0.7472, 0.096], ["P", 0.1254, 0.3989, 0.0474], ["P", 0.3719, 0.132, 0.0478], ["P", 0.1188, 0.8664, 0.0397], ["P", 0.3895, 0.6393, 0.0495], ["P", 0.6174, 0.3719, 0.0424], ["P", 0.874, 0.1416, 0.0384], ["P", 0.6467, 0.8924, 0.0562], ["P", 0.8716, 0.6277, 0.0406], ["In", 0.9835, 0.3045, 0.9977], ["In", 0.2857, 0.97, 0.0065], ["In", 0.0178, 0.7188, 0.9872], ["In", 0.2685, 0.5213, 0.0015], ["In", 0.4886, 0.2529, 0.9914], ["In", 0.7164, 0.0312, 0.9954], ["In", 0.5404, 0.7603, 0.0078], ["In", 0.7226, 0.5159, 0.996], ["O", 0.5894, 0.6183, 0.9677], ["Hf", 0.4967, 0.9582, 0.9318], ["O", 0.1766, 0.3328, 0.5454], ["O", 0.5498, 0.6776, 0.7058], ["O", 0.2271, 0.0157, 0.8447], ["O", 0.5423, 0.5497, 0.8541], ["Ti", 0.8293, 0.1331, 0.7994], ["Ti", 0.1199, 0.3179, 0.6775], ["O", 0.5693, 0.2765, 0.6435], ["O", 0.4377, 0.3728, 0.5062], ["O", 0.2603, 0.873, 0.6936], ["O", 0.1844, 0.3473, 0.6262], ["O", 0.4785, 0.0804, 0.8073], ["O", 0.0395, 0.4525, 0.6894], ["O", 0.9704, 0.0858, 0.8301], ["Ti", 0.6049, 0.3581, 0.8839], ["Ti", 0.545, 0.0476, 0.7541], ["O", 0.8335, 0.1886, 0.5891], ["Ti", 0.6491, 0.6046, 0.564], ["O", 0.6147, 0.8478, 0.6449], ["O", 0.9169, 0.7504, 0.9307], ["O", 0.9459, 0.4494, 0.8727], ["O", 0.7451, 0.094, 0.5082], ["O", 0.7725, 0.5221, 0.79], ["Ti", 0.564, 0.765, 0.7571], ["Ti", 0.607, 0.0775, 0.8476], ["O", 0.1183, 0.0174, 0.7416], ["Ti", 0.8606, 0.4113, 0.7717], ["Ti", 0.1393, 0.5221, 0.7475], ["O", 0.1984, 0.3812, 0.7289], ["O", 0.3599, 0.5566, 0.9362], ["O", 0.4587, 0.8008, 0.9102], ["O", 0.3798, 0.6742, 0.6593], ["O", 0.6013, 0.0492, 0.6034], ["Ti", 0.8944, 0.8654, 0.5613], ["O", 0.2932, 0.7051, 0.5386], ["O", 0.3356, 0.6436, 0.8635], ["Hf", 0.3888, 0.2006, 0.8465], ["O", 0.3965, 0.2703, 0.5909], ["O", 0.012, 0.44, 0.7852], ["O", 0.9923, 0.9842, 0.5775], ["Ti", 0.6928, 0.1276, 0.5592], ["Ti", 0.8425, 0.3688, 0.9068], ["O", 0.6295, 0.6032, 0.6269], ["O", 0.157, 0.6295, 0.9614], ["O", 0.7704, 0.5257, 0.555], ["O", 0.8778, 0.7064, 0.8343], ["O", 0.6398, 0.7289, 0.8041], ["Ti", 0.5044, 0.3031, 0.5491], ["O", 0.553, 0.4526, 0.5795], ["O", 0.3687, 0.0586, 0.6496], ["O", 0.1626, 0.5774, 0.6033], ["Ti", 0.076, 0.4529, 0.8427], ["O", 0.5963, 0.624, 0.5072], ["O", 0.1041, 0.308, 0.9479], ["Ti", 0.9962, 0.7722, 0.8789], ["Ti", 0.25, 0.2362, 0.5855], ["O", 0.8826, 0.3511, 0.5085], ["O", 0.8584, 0.4147, 0.9637], ["Ti", 0.7245, 0.9099, 0.6827], ["Ti", 0.5923, 0.4262, 0.6365], ["O", 0.5338, 0.1531, 0.5296], ["Ti", 0.4006, 0.8288, 0.5474], ["O", 0.7756, 0.9584, 0.5801], ["O", 0.096, 0.0783, 0.5017], ["Hf", 0.7182, 0.6139, 0.8398], ["Hf", 0.5201, 0.1197, 0.6552], ["O", 0.6338, 0.9459, 0.8799], ["O", 0.2718, 0.1362, 0.5389], ["O", 0.6795, 0.7058, 0.8942], ["O", 0.9764, 0.7429, 0.5877], ["O", 0.9656, 0.4157, 0.603], ["O", 0.5663, 0.0986, 0.97], ["O", 0.4726, 0.0832, 0.8864], ["O", 0.6205, 0.0348, 0.6971], ["O", 0.1347, 0.8284, 0.9037], ["Ti", 0.1016, 0.2282, 0.9005], ["O", 0.3772, 0.8773, 0.4902], ["Ti", 0.4174, 0.5748, 0.7146], ["O", 0.0722, 0.7276, 0.6787], ["O", 0.2972, 0.2161, 0.7935], ["O", 0.6967, 0.8343, 0.729], ["O", 0.675, 0.2898, 0.5494], ["O", 0.3062, 0.995, 0.9379], ["Ti", 0.2137, 0.6232, 0.9013], ["O", 0.6811, 0.0659, 0.7879], ["O", 0.7292, 0.759, 0.5566], ["O", 0.0732, 0.0666, 0.9102], ["Hf", 0.098, 0.0016, 0.8042], ["O", 0.1625, 0.1075, 0.6106], ["O", 0.8222, 0.0132, 0.939], ["O", 0.8698, 0.5909, 0.6616], ["O", 0.1956, 0.4711, 0.8908], ["O", 0.8452, 0.8254, 0.6572], ["O", 0.9968, 0.2306, 0.6625], ["O", 0.2106, 0.5172, 0.8011], ["O", 0.1999, 0.7935, 0.6146], ["O", 0.9298, 0.2277, 0.9044], ["Hf", 0.1654, 0.0001, 0.5552], ["O", 0.1012, 0.3035, 0.849], ["O", 0.488, 0.4747, 0.6783], ["O", 0.0652, 0.5428, 0.531], ["Ti", 0.1048, 0.4551, 0.5777], ["Ti", 0.8919, 0.4439, 0.6651], ["Hf", 0.3282, 0.3817, 0.9187], ["Ti", 0.9648, 0.9934, 0.7164], ["O", 0.5007, 0.3504, 0.9281], ["O", 0.907, 0.1041, 0.7505], ["Ti", 0.96, 0.753, 0.7846], ["O", 0.8437, 0.034, 0.6746], ["O", 0.4337, 0.8908, 0.9897], ["O", 0.3928, 0.3786, 0.8533], ["O", 0.0593, 0.8404, 0.8178], ["O", 0.51, 0.7535, 0.5856], ["Ti", 0.5296, 0.7082, 0.6455], ["O", 0.9261, 0.869, 0.7472], ["Ti", 0.895, 0.069, 0.8917], ["O", 0.227, 0.1965, 0.697], ["O", 0.2728, 0.2237, 0.8968], ["O", 0.8842, 0.8652, 0.5032], ["O", 0.2502, 0.6067, 0.717], ["Hf", 0.7551, 0.8508, 0.9104], ["Ti", 0.2283, 0.7401, 0.6719], ["O", 0.4642, 0.1664, 0.7233], ["Ti", 0.152, 0.7138, 0.5708], ["O", 0.7546, 0.4028, 0.6318], ["O", 0.0325, 0.6452, 0.7588], ["O", 0.8165, 0.2821, 0.8004], ["O", 0.7702, 0.1086, 0.8586], ["O", 0.7284, 0.4665, 0.8803], ["O", 0.7095, 0.2808, 0.9124], ["Hf", 0.3857, 0.5307, 0.8156], ["O", 0.1249, 0.841, 0.5298], ["O", 0.5503, 0.9154, 0.5362], ["Hf", 0.4999, 0.6447, 0.9085], ["O", 0.4042, 0.4386, 0.7568], ["Hf", 0.8218, 0.3652, 0.5713], ["O", 0.0501, 0.9921, 0.6648], ["Hf", 0.2171, 0.0346, 0.6751], ["Ti", 0.6326, 0.8835, 0.5831], ["Ti", 0.9461, 0.7189, 0.6473], ["O", 0.4938, 0.9035, 0.7556], ["Hf", 0.9432, 0.0973, 0.6275], ["O", 0.333, 0.3558, 0.9822], ["Hf", 0.338, 0.2818, 0.74], ["O", 0.8968, 0.9072, 0.875], ["O", 0.8301, 0.3952, 0.7157], ["O", 0.4407, 0.6478, 0.7714], ["Ti", 0.1946, 0.9716, 0.9001], ["O", 0.5696, 0.2438, 0.8457], ["O", 0.321, 0.9328, 0.5719], ["O", 0.0799, 0.6373, 0.8687], ["O", 0.6489, 0.8777, 0.9599]]}, "structure_after_r2scan": {"lattice_angstrom": [[11.81, 0.0, 0.0], [0.0, 11.81, 0.0], [0.0, 0.0, 31.139]], "sites_fractional": [["In", 0.977, 0.9791, 0.4672], ["In", 0.2041, 0.2115, 0.4837], ["In", 0.9825, 0.4789, 0.479], ["In", 0.2413, 0.7644, 0.4724], ["In", 0.4895, 0.0138, 0.4831], ["In", 0.7689, 0.2458, 0.4732], ["In", 0.5014, 0.5007, 0.4711], ["In", 0.73, 0.7479, 0.4838], ["P", 0.1206, 0.3662, 0.4318], ["P", 0.3636, 0.1296, 0.4314], ["P", 0.116, 0.8688, 0.4208], ["P", 0.3662, 0.6223, 0.4281], ["P", 0.6309, 0.3683, 0.4283], ["P", 0.876, 0.1217, 0.4208], ["P", 0.6198, 0.8812, 0.4326], ["P", 0.8647, 0.6216, 0.4347], ["In", 0.0033, 0.2514, 0.3784], ["In", 0.2517, 0.0011, 0.3802], ["In", 0.9889, 0.7378, 0.3797], ["In", 0.2458, 0.4932, 0.3811], ["In", 0.4952, 0.2464, 0.3818], ["In", 0.743, 0.9931, 0.3796], ["In", 0.4992, 0.7514, 0.3825], ["In", 0.7499, 0.4987, 0.3808], ["P", 0.125, 0.125, 0.3319], ["P", 0.375, 0.375, 0.3319], ["P", 0.125, 0.625, 0.3319], ["P", 0.375, 0.875, 0.3319], ["P", 0.625, 0.125, 0.3319], ["P", 0.875, 0.375, 0.3319], ["P", 0.625, 0.625, 0.3319], ["P", 0.875, 0.875, 0.3319], ["In", 0.0, 0.0, 0.2844], ["In", 0.25, 0.25, 0.2844], ["In", 0.0, 0.5, 0.2844], ["In", 0.25, 0.75, 0.2844], ["In", 0.5, 0.0, 0.2844], ["In", 0.75, 0.25, 0.2844], ["In", 0.5, 0.5, 0.2844], ["In", 0.75, 0.75, 0.2844], ["P", 0.125, 0.375, 0.237], ["P", 0.375, 0.125, 0.237], ["P", 0.125, 0.875, 0.237], ["P", 0.375, 0.625, 0.237], ["P", 0.625, 0.375, 0.237], ["P", 0.875, 0.125, 0.237], ["P", 0.625, 0.875, 0.237], ["P", 0.875, 0.625, 0.237], ["In", 0.0, 0.25, 0.1896], ["In", 0.25, 0.0, 0.1896], ["In", 0.0, 0.75, 0.1896], ["In", 0.25, 0.5, 0.1896], ["In", 0.5, 0.25, 0.1896], ["In", 0.75, 0.0, 0.1896], ["In", 0.5, 0.75, 0.1896], ["In", 0.75, 0.5, 0.1896], ["P", 0.125, 0.125, 0.1422], ["P", 0.375, 0.375, 0.1422], ["P", 0.125, 0.625, 0.1422], ["P", 0.375, 0.875, 0.1422], ["P", 0.625, 0.125, 0.1422], ["P", 0.875, 0.375, 0.1422], ["P", 0.625, 0.625, 0.1422], ["P", 0.875, 0.875, 0.1422], ["In", 0.9968, 0.0033, 0.0898], ["In", 0.2437, 0.2563, 0.0933], ["In", 0.9938, 0.5062, 0.0946], ["In", 0.2481, 0.7507, 0.0937], ["In", 0.496, 0.0039, 0.0953], ["In", 0.7507, 0.2507, 0.0926], ["In", 0.5006, 0.497, 0.0942], ["In", 0.7589, 0.7461, 0.0962], ["P", 0.1305, 0.4008, 0.0475], ["P", 0.3703, 0.1295, 0.0474], ["P", 0.1188, 0.8646, 0.0386], ["P", 0.3921, 0.6395, 0.0491], ["P", 0.6188, 0.3697, 0.0428], ["P", 0.8767, 0.1402, 0.0384], ["P", 0.6481, 0.8924, 0.057], ["P", 0.8742, 0.6284, 0.04], ["In", 0.991, 0.3013, 0.999], ["In", 0.2859, 0.9673, 0.005], ["In", 0.0226, 0.7153, 0.9859], ["In", 0.2746, 0.5202, 0.0002], ["In", 0.4901, 0.2467, 0.9932], ["In", 0.7191, 0.0265, 0.9961], ["In", 0.5447, 0.759, 0.0077], ["In", 0.7266, 0.5132, 0.9974], ["O", 0.594, 0.6143, 0.9679], ["Hf", 0.4993, 0.9534, 0.9324], ["O", 0.1797, 0.3176, 0.5438], ["O", 0.5541, 0.6665, 0.7041], ["O", 0.2179, 0.0134, 0.843], ["O", 0.5474, 0.5549, 0.8516], ["Ti", 0.839, 0.1129, 0.8031], ["Ti", 0.1286, 0.3042, 0.6762], ["O", 0.5755, 0.2652, 0.6419], ["O", 0.4433, 0.3634, 0.507], ["O", 0.2635, 0.8554, 0.6885], ["O", 0.1906, 0.3316, 0.6241], ["O", 0.486, 0.0741, 0.8062], ["O", 0.046, 0.4377, 0.6861], ["O", 0.9795, 0.0884, 0.8371], ["Ti", 0.6168, 0.3361, 0.8895], ["Ti", 0.5557, 0.038, 0.7538], ["O", 0.8407, 0.1779, 0.5897], ["Ti", 0.6531, 0.592, 0.5637], ["O", 0.6158, 0.8382, 0.6437], ["O", 0.921, 0.742, 0.9289], ["O", 0.9464, 0.4439, 0.8733], ["O", 0.7569, 0.0879, 0.507], ["O", 0.7752, 0.4979, 0.7941], ["Ti", 0.5716, 0.7526, 0.7552], ["Ti", 0.6107, 0.0669, 0.8474], ["O", 0.1315, 0.0025, 0.7374], ["Ti", 0.8688, 0.3986, 0.7713], ["Ti", 0.1516, 0.5101, 0.7485], ["O", 0.2035, 0.3676, 0.7284], ["O", 0.3669, 0.5495, 0.9351], ["O", 0.4652, 0.7933, 0.9121], ["O", 0.385, 0.6578, 0.6572], ["O", 0.6049, 0.0385, 0.6026], ["Ti", 0.8928, 0.8516, 0.562], ["O", 0.2973, 0.6899, 0.5351], ["O", 0.3388, 0.6374, 0.8626], ["Hf", 0.3956, 0.1957, 0.8461], ["O", 0.4022, 0.2526, 0.5896], ["O", 0.0179, 0.4321, 0.7854], ["O", 0.9947, 0.9693, 0.5773], ["Ti", 0.7003, 0.115, 0.5577], ["Ti", 0.8501, 0.3646, 0.9097], ["O", 0.6334, 0.5923, 0.6263], ["O", 0.1635, 0.6288, 0.9599], ["O", 0.7757, 0.5154, 0.5549], ["O", 0.8839, 0.697, 0.8323], ["O", 0.6553, 0.7159, 0.8004], ["Ti", 0.5114, 0.2915, 0.5488], ["O", 0.5589, 0.4406, 0.5794], ["O", 0.3798, 0.0402, 0.6512], ["O", 0.1779, 0.5585, 0.6023], ["Ti", 0.0788, 0.4487, 0.8435], ["O", 0.5992, 0.6161, 0.5073], ["O", 0.1111, 0.3015, 0.9483], ["Ti", 0.9952, 0.7657, 0.8764], ["Ti", 0.256, 0.2185, 0.5833], ["O", 0.8881, 0.3462, 0.5086], ["O", 0.8666, 0.412, 0.9655], ["Ti", 0.7318, 0.8981, 0.6801], ["Ti", 0.5986, 0.415, 0.6363], ["O", 0.543, 0.1427, 0.5279], ["Ti", 0.4024, 0.8145, 0.5453], ["O", 0.7747, 0.9538, 0.5763], ["O", 0.0951, 0.0688, 0.5024], ["Hf", 0.722, 0.6036, 0.8399], ["Hf", 0.5279, 0.1076, 0.655], ["O", 0.6381, 0.9377, 0.8801], ["O", 0.2759, 0.1197, 0.5369], ["O", 0.6872, 0.6977, 0.8938], ["O", 0.9812, 0.7253, 0.5844], ["O", 0.9722, 0.4062, 0.6022], ["O", 0.5689, 0.0927, 0.9696], ["O", 0.4745, 0.073, 0.8847], ["O", 0.6306, 0.0227, 0.6962], ["O", 0.1345, 0.824, 0.8998], ["Ti", 0.1073, 0.2212, 0.9012], ["O", 0.379, 0.8673, 0.4887], ["Ti", 0.4239, 0.564, 0.7139], ["O", 0.0759, 0.7086, 0.6751], ["O", 0.3083, 0.2111, 0.7924], ["O", 0.706, 0.8178, 0.7248], ["O", 0.6825, 0.28, 0.5485], ["O", 0.309, 0.9861, 0.936], ["Ti", 0.217, 0.6189, 0.8997], ["O", 0.69, 0.0514, 0.7886], ["O", 0.7324, 0.7505, 0.5566], ["O", 0.0774, 0.0608, 0.9141], ["Hf", 0.0907, 0.0027, 0.8001], ["O", 0.1729, 0.0901, 0.6095], ["O", 0.8287, 0.003, 0.941], ["O", 0.8722, 0.5865, 0.6601], ["O", 0.1981, 0.4656, 0.8911], ["O", 0.8477, 0.8241, 0.6447], ["O", 0.01, 0.2092, 0.6626], ["O", 0.2186, 0.5067, 0.8016], ["O", 0.2018, 0.7717, 0.6104], ["O", 0.9348, 0.2232, 0.907], ["Hf", 0.1668, 0.9833, 0.5536], ["O", 0.1033, 0.2998, 0.8502], ["O", 0.4937, 0.4602, 0.6784], ["O", 0.0768, 0.5389, 0.5316], ["Ti", 0.1138, 0.4402, 0.5772], ["Ti", 0.898, 0.4399, 0.6641], ["Hf", 0.3321, 0.3764, 0.9186], ["Ti", 0.9788, 0.9641, 0.7134], ["O", 0.5036, 0.3337, 0.9298], ["O", 0.9337, 0.0439, 0.763], ["Ti", 0.9654, 0.741, 0.7811], ["O", 0.8555, 0.0227, 0.6782], ["O", 0.4362, 0.8898, 0.9904], ["O", 0.4013, 0.3733, 0.8539], ["O", 0.0525, 0.8421, 0.8131], ["O", 0.5125, 0.7415, 0.5842], ["Ti", 0.532, 0.6979, 0.6435], ["O", 0.9349, 0.8281, 0.7333], ["Ti", 0.9016, 0.0648, 0.8947], ["O", 0.2403, 0.1855, 0.6952], ["O", 0.2774, 0.2184, 0.8957], ["O", 0.8855, 0.8559, 0.504], ["O", 0.258, 0.5922, 0.7158], ["Hf", 0.7592, 0.8441, 0.9112], ["Ti", 0.2313, 0.7227, 0.667], ["O", 0.4763, 0.1573, 0.7229], ["Ti", 0.1562, 0.6898, 0.5658], ["O", 0.7615, 0.3929, 0.6318], ["O", 0.0482, 0.6348, 0.76], ["O", 0.8331, 0.2587, 0.7934], ["O", 0.775, 0.1012, 0.8599], ["O", 0.7265, 0.4538, 0.8842], ["O", 0.7213, 0.2651, 0.9183], ["Hf", 0.3955, 0.5242, 0.8158], ["O", 0.1303, 0.8262, 0.5272], ["O", 0.5509, 0.9043, 0.5354], ["Hf", 0.5074, 0.6391, 0.9087], ["O", 0.4108, 0.4303, 0.7571], ["Hf", 0.8282, 0.3536, 0.5714], ["O", 0.0581, 0.9703, 0.6614], ["Hf", 0.2244, 0.0209, 0.6736], ["Ti", 0.6339, 0.8754, 0.5823], ["Ti", 0.9501, 0.7112, 0.6435], ["O", 0.5056, 0.893, 0.7551], ["Hf", 0.948, 0.082, 0.6276], ["O", 0.3363, 0.3541, 0.982], ["Hf", 0.3477, 0.2728, 0.7383], ["O", 0.8982, 0.9017, 0.8748], ["O", 0.837, 0.394, 0.7153], ["O", 0.4485, 0.6404, 0.7705], ["Ti", 0.195, 0.9667, 0.8982], ["O", 0.5788, 0.2327, 0.8474], ["O", 0.3233, 0.9171, 0.5707], ["O", 0.0844, 0.6304, 0.8666], ["O", 0.6526, 0.8718, 0.9602]]}, "definitions": "The barrier for holes is the channel's valence edge less the insulator's, and that for electrons is the insulator's conduction edge less the channel's. By our own rule, the glass's valence edge passes over one filled level for every 20 anions, which in oxides usually puts it 0.2 to 0.7 eV under the highest, and with nitrogen can put it further. Its conduction edge passes over up to as many empty levels that are spread over fewer than ten atoms.", "run_times": ["r²SCAN and HSE06 on the channel's crystal in our DFT code (8 atoms): 28 s on 16 vCPUs (AMD EPYC).", "melt, quench and vibrations of the glass with PET-MAD, 6 runs (102 atoms): 1,561 to 2,541 s each on 4 vCPUs (AMD EPYC).", "r²SCAN relaxation of the glass in our DFT code, 6 runs (102 atoms): 176 to 588 s each on 16 vCPUs (AMD EPYC).", "levels of the glass in our DFT code, once with HSE06 and twice with dielectric-dependent PBE0, 6 runs (102 atoms): 340 to 670 s each on 16 vCPUs (AMD EPYC).", "melt and quench of the insulator on the channel with PET-MAD, 10 runs (241 atoms): 702 to 1,224 s each on 16 vCPUs (AMD EPYC, Intel Xeon).", "r²SCAN relaxation of the stack in our DFT code, 10 runs (241 atoms): 287 to 960 s each on 16 vCPUs (AMD EPYC, Intel Xeon)."]}